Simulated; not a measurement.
{"formula": "Ru2CrSn", "space_group": "Fm-3m", "property": "relaxed structure and formation energy", "method": {"name": "r²SCAN", "program": "dft", "known_error": "On magnetic metals in our tests, it missed measured formation enthalpies by 0.08 eV per atom and volumes by 2% on average."}, "notes": ["A learned potential took the relaxation's first steps, and DFT finished it. No distortion of lower symmetry was looked for, except any that an order of spins or orbitals brings, so the crystal may be unstable against one.", "The hull is built from a list of measured and predicted phases of these elements, in the same method. Most of those were relaxed by a learned potential and then loosely by DFT, which in a few left the potential's cell as it was.", "In our tests the cohesive energies of 22 transition metals missed by 0.4 eV per atom on average, and a compound carries its elements' errors in proportion.", "Our list of phases has no other structure of this formula, so none was compared.", "The relaxed crystal is itself among the listed phases, one from the Materials Project.", "r²SCAN puts the magnetic metals Cr, Fe and Co too low in energy beside many of their compounds, so one that has been made can seem unstable, most of all where that element is among its competing phases. In our tests, the formation energies of CoSb, Co₂P, Zr₂Co, HfCo₂, FeGe, FeSi and Cr₃Si lay about 0.1 to 0.2 eV per atom above measured ones, but those of Pt's alloys with Cr or Fe (CrPt₃, FePt, FePt₃ and Fe₃Pt) lay about as far below. r²SCAN puts grey tin, the reference for Sn, about 0.1 eV per atom too far below white tin, the metal (against the real difference in Mehl et al., arXiv:2010.07168). So a metal's formation energy can be about 0.1 eV too high for each Sn atom, as our fit to measured intermetallics also finds, with a wide scatter. That changes its energy above the hull only where elemental Sn is a competing phase.", "r²SCAN can give a metal moments that are too large, or that the real one lacks, and can choose the wrong order."], "caution": "Some of these results are doubtful; see the notes after them.", "values": {"formation_energy_eV_per_atom": -0.145, "energy_above_hull_meV_per_atom": 0, "cohesive_energy_eV_per_atom": 4.98, "band_gap_eV": 0.0, "states_at_fermi_level_per_eV_per_atom": 0.04, "unenhanced_sommerfeld_coefficient_mJ_per_K2_per_mol_of_atoms": 0.09, "density_g_per_cm3": 10.44, "volume_Å3_per_atom": 14.83, "magnetic_order": "antiferromagnetic", "kind_of_order_is_decided_in_this_method": true, "net_moment_μB_per_formula_unit": 0.0, "formation_energy_with_spin_orbit_eV_per_atom": -0.141, "band_gap_with_spin_orbit_eV": 0.0, "states_at_fermi_level_with_spin_orbit_per_eV_per_atom": null, "dimensions_of_bonding": 3, "is_polar": false, "nearest_neighbours_Å": {"Ru–Cr": 2.68, "Ru–Sn": 2.68}, "neighbours": {"Ru": "4 Cr at 2.68 Å, 4 Sn at 2.68 Å and 6 Ru at 3.10 Å", "Cr": "8 Ru at 2.68 Å and 6 Sn at 3.10 Å", "Sn": "8 Ru at 2.68 Å and 6 Cr at 3.10 Å"}, "lowest_mixture_of_other_formulas": [{"formula": "Ru2Sn3", "space_group": "P-4c2", "share_of_atoms": 0.417, "formation_energy_eV_per_atom": -0.151, "structure_is_from": "the Materials Project"}, {"formula": "Ru", "share_of_atoms": 0.333}, {"formula": "Cr", "share_of_atoms": 0.25}], "energy_above_that_mixture_meV_per_atom": -82}, "structure": {"cell": {"a": 6.19}, "sites": [["Ru", "8c", 0.25, 0.25, 0.25], ["Cr", "4a", 0, 0, 0], ["Sn", "4b", 0.5, 0.5, 0.5]], "relaxed_in": "r²SCAN", "before_relaxation": {"source": "a calculated one from the Materials Cloud three-dimensional crystals database, as copied in the data set Massive Atomic Diversity", "space_group": "Fm-3m", "cell": {"a": 6.149}, "sites": [["Ru", "8c", 0.25, 0.25, 0.25], ["Cr", "4a", 0, 0, 0], ["Sn", "4b", 0.5, 0.5, 0.5]]}}, "notes_on_the_results": {"notes": ["The values with spin–orbit coupling rest on a further run, with no atom moved and the spins started along c. All the others leave it out. The states vary steeply with energy near the Fermi level, so their average can be far from the density at that level itself.", "The states at the Fermi level are averaged over about 0.1 eV. Its bands overlap so little that this average may be what gives it most of them, so they and the Sommerfeld coefficient are only rough.", "The formation energy is relative to hcp Ru, antiferromagnetic bcc Cr and grey Sn.", "Any gap is under 0.05 eV, as the valence and conduction bands touch or nearly do. They are at most 0.01 eV apart.", "With spin–orbit coupling it has no gap, as the valence and conduction bands touch."]}, "run_times": {"relaxation_and_ground_state": ["r²SCAN single point, 7 runs: from 1 s (4 atoms, 9×9×9 k-mesh, light settings) to 52 s (8 atoms, 512 k-points, spin-polarised, light settings) on 4 vCPUs (AMD EPYC), summing to 87 s.", "r²SCAN single point, 3 runs (spin-polarised): from 18 s (16 atoms, 256 k-points, light settings) to 24 s (16 atoms, 1,024 k-points) on 16 vCPUs (AMD EPYC), summing to 65 s.", "r²SCAN relaxation (4 atoms, 9×9×9 k-mesh, spin-polarised, 4 steps): 12 s on 4 vCPUs (AMD EPYC).", "r²SCAN relaxation (4 atoms, 15×15×15 k-mesh, spin-polarised, 4 steps): 24 s on 16 vCPUs (AMD EPYC).", "r²SCAN single point with band energies, 3 runs (16 atoms, 1,024 k-points, spin-polarised): from 24 s (bands at 10 k-points) to 61 s (bands at 303 k-points) on 16 vCPUs (AMD EPYC), summing to 2.0 min.", "r²SCAN single point with density of states (16 atoms, 75 k-points, 600-point k-mesh for the density of states, spin-polarised): 14 s on 16 vCPUs (Intel Xeon).", "r²SCAN+SOC single point with density of states (16 atoms, 75 k-points, 600-point k-mesh for the density of states): 3.8 min on 16 vCPUs (AMD EPYC).", "r²SCAN+SOC single point with band energies (16 atoms, 75 k-points, bands at 10 k-points): 1.8 min on 16 vCPUs (AMD EPYC).", "Together these used 2.6 vCPU-hours."]}}